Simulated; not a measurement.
{"formula": "Ce5C6Br3", "space_group": "C2/m", "property": "magnetic ground state among collinear orders", "method": {"name": "r²SCAN", "program": "dft", "known_error": "On compounds of Ce, Yb and the actinides in our tests, it told rightly whether a magnet has a net moment or is an antiferromagnet in 29 of 41, and gave moments to 30 of 43 that have no magnetic order. Its competing phases and elements may have used any of our builds. Put on one zero, their energies agreed within 0.13 meV per atom in nine of ten, but about one magnetic run in fifty ended in another state."}, "notes": ["The moments are spins alone, and a site's is that within a sphere whose radius is about 0.4 of its atom's shortest bond.", "A label such as Ce1 counts that element's sites, in the structure's order.", "r²SCAN leaves the 4f electron of trivalent Ce at the Fermi level, which can make an insulator a metal. A partly filled 4f shell has several states in r²SCAN, and a calculation can end in one that is up to 0.1 eV per atom above the lowest.", "r²SCAN can give a metal moments that are too large, or that the real one lacks, and can choose the wrong order.", "The moment on Ce is the spin alone, without the orbital moment, which opposes the spin and is usually larger."], "caution": "Some of these results are doubtful; see the notes after them.", "values": {"magnetic_order": "antiferromagnetic", "kind_of_order_is_decided_in_this_method": false, "net_moment_μB_per_formula_unit": 0.0, "site_moments_μB": {"Ce1": [0.86, -0.86], "Ce2": [0.87, -0.87], "Ce3": [0.82, -0.82], "Ce4": [0.74, -0.74], "Ce5": [0.84, -0.84]}, "list_of_orders": [{"order": "the ground state's order (spins opposed in all of the Ce1–Ce1 pairs at 3.36 Å, all of the Ce2–Ce2 pairs at 3.38 Å, none of the Ce3–Ce4 pairs at 3.68 Å, all of the Ce3–Ce5 pairs at 3.72 Å, none of the Ce1–Ce2 pairs at 6.22 Å and none of the Ce1–Ce5 pairs at 6.33 Å)", "energy_meV_per_magnetic_atom": -4.4}, {"order": "spins opposed in none of the Ce1–Ce1 pairs at 3.36 Å, none of the Ce2–Ce2 pairs at 3.38 Å, half of the Ce3–Ce4 pairs at 3.68 Å, all of the Ce3–Ce5 pairs at 3.72 Å, none of the Ce1–Ce2 pairs at 6.22 Å and half of the Ce1–Ce5 pairs at 6.33 Å", "energy_meV_per_magnetic_atom": -1.8}, {"order": "spins opposed in none of the Ce1–Ce1 pairs at 3.36 Å, none of the Ce2–Ce2 pairs at 3.38 Å, none of the Ce3–Ce4 pairs at 3.68 Å, half of the Ce3–Ce5 pairs at 3.72 Å, none of the Ce1–Ce2 pairs at 6.22 Å and half of the Ce1–Ce5 pairs at 6.33 Å", "energy_meV_per_magnetic_atom": -1.7}, {"order": "spins opposed in all of the Ce1–Ce1 pairs at 3.36 Å, all of the Ce2–Ce2 pairs at 3.38 Å, all of the Ce3–Ce4 pairs at 3.68 Å, all of the Ce3–Ce5 pairs at 3.72 Å, all of the Ce1–Ce2 pairs at 6.22 Å and all of the Ce1–Ce5 pairs at 6.33 Å", "energy_meV_per_magnetic_atom": -0.1}, {"order": "parallel spins", "energy_meV_per_magnetic_atom": 0}]}, "structure": {"cell": {"a": 22.606, "b": 3.906, "c": 16.472, "beta": 124.15}, "sites": [["Ce", "4i", 0.0001, 0, 0.3966], ["Ce", "4i", 0.0022, 0, 0.8985], ["Ce", "4i", 0.33, 0, 0.6191], ["Ce", "4i", 0.3344, 0, 0.4004], ["Ce", "4i", 0.3384, 0, 0.8518], ["C", "4i", 0.1281, 0, 0.2308], ["C", "4i", 0.1297, 0, 0.4673], ["C", "4i", 0.1983, 0, 0.2858], ["C", "4i", 0.2002, 0, 0.5169], ["C", "4i", 0.4644, 0, 0.4803], ["C", "4i", 0.4641, 0, 0.9649], ["Br", "4i", 0.1691, 0, 0.0137], ["Br", "4i", 0.1695, 0, 0.7489], ["Br", "4i", 0.4847, 0, 0.2383]], "relaxed_in": "r²SCAN", "starting_structure": "a calculated one from the Materials Project"}, "ground_state": {"method": "r²SCAN", "program": "dft", "energy_above_hull_meV_per_atom": 25}, "notes_on_the_results": {"notes": ["By their coarse meshes of k-points, the list's energies can be several meV off.", "One structure of this formula that might lie lower, Ce₅C₆Br₃ (from the Materials Project, a second form in space group C2/m, with 28 atoms in its primitive cell), went uncalculated, so the energy above the hull may be too low.", "The magnetic order is undecided, since the lowest states are too close to rank with confidence. One of them has a net moment of 3.9 μB per formula unit, and the values are for another. Spins are opposed in all of the Ce2–Ce2 pairs at 3.40 Å and in all of the Ce1–Ce1 pairs at 3.41 Å. The pairs that Br bridges at over 140° are Ce–Br–Ce at 6.21 Å (170°) and 6.34 Å (168°), all parallel.", "This is the lowest state found from 64 collinear starts. The list's distances and energies, per Ce, are from rougher runs with fewer k-points, on the structure relaxed from parallel spins. With the two compared states relaxed and with the full k-points, this state lies 3.1 meV per Ce below the state that parallel spins led to. The list leaves out further states, from −0.6 up.", "In its magnetic order, a distortion shifts atoms by up to 0.03 Å, which is averaged out in the structure that is given."]}}